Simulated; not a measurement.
{"material": "amorphous SiO₂/largely crystalline HfO₂ with an oxide layer of 75% Nb and 25% Be", "family": "dipole layers between amorphous silica and largely crystalline hafnia", "design": {"dopant": "Nb", "codopant": "Be", "share": 25}, "added_cations_1e14_per_cm2": {"Be": 1.81, "Nb": 5.44}, "method": "Learned potentials made this structure. NEP89 quenched the two films, and PET-MAD relaxed them, and then, with every mass set to 25 u, melted the middle of the stack at 5000 K, held it at 3200 K for 4.5 ps, cooled it to 1400 K in 9 ps and then to 100 K, and relaxed it. r²SCAN at 500 eV (PAW, Γ point, dipole correction) then relaxed it for up to 12 steps, towards 0.12 eV/Å. Atoms tagged 0 stayed where the potentials put them, and those tagged 2 moved as one body. The undoped stacks' and crystalline oxides' values were calculated beforehand in the DFT code, with the same PAW files. A threshold shift is the vacuum step of a blank, which is the same stack with a layer of HfO₂, less this stack's.", "check_against_measurements": "This method missed its check: for six elements, differences between mean shifts were 0.32 V off, where 0.25 was allowed and predicting no change gives 0.44. That supports a large change's direction, and not its size. The other quantities are unchecked. No measured shift was compared for Be. No measured shift was compared for Nb.", "limits": "There is no silicon channel, gate metal or fixed charge, and the layer was put at the interface by hand. The potentials have no explicit long-range electrostatics. PET-MAD's energies favour large dipoles more than r²SCAN's do, so it probably exaggerates differences between layers. The slab's free faces can set its gap. The melt's height is fixed by an assumed volume for each oxide, which the added thickness mostly repeats.", "note": "This is one small glass. Its step scatters from glass to glass by 0.6 to 1.2 V, depending on the layer, so only the mean of many is a prediction. A state's shares are as the DFT code divides it among the atoms, and another division would give other shares.", "zero_of_the_shifts": "The blank only adds HfO₂ to HfO₂, which should shift nothing, yet its vacuum step lies 0.26 ± 0.05 V from that of the stack with no layer, for an unknown cause. So the zero of these shifts is unsure by about that much, and those from the blank were mostly more negative than the measured ones. This layer's mean shift is negative from the blank and positive from the stack with no layer, so the calculation doesn't show which way it moves a threshold.", "threshold_shift_of_all_cells_V": {"mean": -0.161, "standard_error": 0.064, "cells": 128, "mean_from_the_stack_with_no_layer": 0.104}, "r2SCAN": {"vacuum_step_hafnia_less_silica_eV": -0.884, "slab_gap_eV": 3.336, "highest_filled_state_shares": {"O": 0.95, "Si": 0.0, "Hf": 0.05, "Nb": 0.0, "Be": 0.0}, "lowest_empty_state_shares": {"O": 0.32, "Si": 0.01, "Hf": 0.03, "Nb": 0.63, "Be": 0.0}, "threshold_shift_V": -0.66, "largest_force_left_eV_per_angstrom": 0.107, "dopants": {"Be": {"effective_coordination_number": 3.07, "oxygen_bond_angstrom": 1.587, "share_of_its_oxygens_on_Si": 0.86, "share_of_its_oxygens_on_Hf": 0.29}, "Nb": {"effective_coordination_number": 3.78, "oxygen_bond_angstrom": 1.866, "share_of_its_oxygens_on_Si": 0.3, "share_of_its_oxygens_on_Hf": 0.61}}, "Si_O_Si_bridges": 41, "oxygens_on_one_Si": 14, "O_O_bonds": 0}, "structure_from_the_learned_potentials": {"cell_angstrom": [10.5, 10.5, 29.0], "elements": "O Si Si Si O O O Si O O O O O O O Si O O Si Si O O Si O O Si O O Si O Si O Si O Si O O O Si O O O O O Si Si O O O Si O O O O Si O O Si O O O O O Si O Si O Si Si Si O O O O O Hf O Hf O O Hf Hf Hf Hf Hf O O O Hf O O O O Hf O Hf O O O O O O O O O O O O O Hf O Hf Hf O Hf Hf O O O O Hf Hf O O O Hf O O Hf O Hf Hf Hf O O O Hf O O O O Hf O O O O O Nb Be O O O O Be O O O O O O Nb Nb O Nb O O Nb O Nb", "tags": "1110101001101010110001001000111010000111111011110110101010000101001110101111211111112121212222212212122212221221222111112111222111222211221221211111111111111111111111111", "positions_angstrom": [[2.763, 9.208, 12.14], [6.159, 8.573, 10.187], [1.879, 7.887, 12.384], [6.634, 8.382, 7.336], [9.796, 10.492, 17.504], [3.826, 2.789, 8.651], [7.118, 9.272, 11.281], [9.465, 2.589, 8.104], [0.504, 2.255, 7.64], [1.304, 7.597, 16.65], [9.576, 7.972, 10.667], [0.215, 10.23, 7.598], [4.691, 9.187, 10.496], [9.564, 5.928, 5.916], [6.667, 1.32, 10.91], [0.152, 10.073, 5.962], [0.273, 2.01, 12.085], [4.63, 4.362, 10.764], [8.408, 1.641, 5.667], [4.251, 2.934, 7.111], [5.741, 6.997, 7.338], [4.933, 0.255, 12.671], [5.97, 5.375, 7.259], [7.142, 5.053, 6.195], [6.942, 4.86, 11.45], [5.689, 0.572, 5.929], [8.088, 7.968, 6.793], [10.138, 7.206, 8.227], [10.303, 1.316, 10.723], [1.974, 6.738, 11.229], [6.852, 5.632, 10.02], [8.391, 1.663, 7.302], [3.589, 3.267, 10.18], [6.766, 9.087, 8.778], [2.854, 0.858, 5.975], [1.548, 0.157, 5.303], [4.211, 0.313, 5.259], [1.084, 0.816, 9.843], [9.731, 6.683, 9.7], [5.66, 2.889, 12.789], [5.969, 6.976, 10.268], [8.547, 8.791, 13.209], [2.151, 3.981, 10.441], [4.683, 4.481, 6.812], [9.54, 8.926, 11.949], [4.332, 9.362, 12.061], [7.176, 0.783, 13.788], [9.39, 2.209, 9.707], [3.076, 2.492, 6.05], [10.322, 10.266, 15.992], [0.048, 5.447, 10.349], [6.43, 4.784, 8.695], [8.259, 6.146, 9.521], [9.149, 4.119, 7.707], [5.527, 4.406, 12.129], [2.651, 0.53, 7.585], [0.468, 8.635, 12.626], [9.586, 7.378, 6.694], [9.504, 0.503, 5.268], [8.792, 3.213, 5.268], [6.974, 1.133, 5.078], [3.958, 1.926, 11.033], [6.045, 9.573, 6.423], [5.367, 1.588, 11.793], [5.433, 1.809, 6.966], [8.686, 4.574, 6.214], [9.312, 0.02, 11.232], [10.324, 7.277, 15.85], [1.372, 5.178, 11.269], [1.196, 0.878, 8.219], [4.938, 7.951, 20.217], [10.424, 8.464, 5.796], [1.364, 5.183, 19.938], [1.589, 7.896, 20.29], [9.988, 2.723, 18.2], [8.398, 6.821, 18.692], [10.221, 1.296, 22.106], [3.191, 3.97, 19.78], [8.691, 5.155, 19.746], [2.432, 7.083, 13.682], [3.223, 9.438, 19.849], [10.344, 3.757, 19.793], [10.291, 9.354, 19.792], [6.692, 9.429, 19.775], [6.721, 5.075, 23.495], [1.568, 2.708, 20.29], [4.972, 9.027, 23.859], [3.625, 10.463, 17.744], [4.972, 7.659, 22.389], [3.245, 2.984, 17.855], [3.217, 3.824, 21.909], [6.721, 6.543, 22.1], [10.224, 3.824, 21.912], [10.22, 5.073, 23.498], [3.219, 1.295, 22.104], [5.058, 1.46, 18.319], [4.968, 3.778, 23.86], [1.474, 9.024, 23.861], [6.664, 6.823, 14.456], [10.22, 6.543, 22.105], [6.663, 0.255, 18.228], [1.473, 3.777, 23.872], [1.47, 0.966, 23.921], [8.471, 0.97, 23.92], [4.902, 0.052, 19.965], [8.467, 6.222, 23.918], [6.728, 3.822, 21.912], [4.972, 0.968, 23.913], [8.446, 2.649, 20.274], [4.972, 2.409, 22.388], [6.728, 9.072, 21.906], [8.472, 1.451, 18.364], [1.47, 7.658, 22.386], [1.47, 6.22, 23.919], [8.472, 7.66, 22.387], [4.379, 6.753, 14.498], [1.465, 10.271, 15.946], [8.6, 10.463, 19.843], [5.401, 1.779, 16.114], [5.076, 5.181, 19.96], [10.221, 10.32, 23.492], [1.574, 6.681, 18.616], [1.468, 10.34, 19.596], [4.842, 5.349, 13.198], [3.223, 6.544, 22.104], [6.723, 10.324, 23.491], [10.223, 9.073, 21.905], [10.215, 7.698, 18.576], [6.837, 4.056, 19.767], [8.372, 7.99, 20.317], [1.47, 2.411, 22.395], [8.473, 2.413, 22.393], [3.22, 10.32, 23.491], [8.476, 3.778, 23.87], [1.297, 3.058, 15.313], [5.167, 6.377, 16.403], [3.22, 5.073, 23.496], [6.725, 1.295, 22.101], [6.704, 7.966, 18.356], [4.973, 6.22, 23.922], [8.474, 9.027, 23.862], [5.028, 6.63, 18.579], [3.22, 9.072, 21.904], [9.848, 8.789, 15.518], [6.819, 5.498, 18.07], [10.09, 0.842, 14.758], [6.725, 2.76, 18.309], [0.012, 2.503, 13.954], [1.468, 5.774, 14.046], [6.877, 4.183, 15.392], [8.109, 1.709, 16.305], [1.192, 4.741, 12.823], [5.106, 8.33, 13.081], [7.639, 0.193, 11.011], [3.266, 5.489, 18.228], [6.742, 9.244, 15.488], [8.87, 6.616, 16.575], [0.852, 5.007, 17.402], [8.942, 3.224, 14.061], [3.237, 8.011, 18.279], [6.872, 2.181, 15.138], [7.028, 5.896, 15.958], [4.844, 2.656, 20.101], [6.817, 9.396, 13.793], [2.91, 5.28, 15.311], [0.157, 6.23, 14.721], [2.226, 4.116, 16.597], [3.896, 8.625, 15.409], [2.771, 9.171, 16.668]]}, "structure_after_r2SCAN": {"cell_angstrom": [10.5, 10.5, 29.0], "elements": "O Si Si Si O O O Si O O O O O O O Si O O Si Si O O Si O O Si O O Si O Si O Si O Si O O O Si O O O O O Si Si O O O Si O O O O Si O O Si O O O O O Si O Si O Si Si Si O O O O O Hf O Hf O O Hf Hf Hf Hf Hf O O O Hf O O O O Hf O Hf O O O O O O O O O O O O O Hf O Hf Hf O Hf Hf O O O O Hf Hf O O O Hf O O Hf O Hf Hf Hf O O O Hf O O O O Hf O O O O O Nb Be O O O O Be O O O O O O Nb Nb O Nb O O Nb O Nb", "tags": "1110101001101010110001001000111010000111111011110110101010000101001110101111211111112121212222212212122212221221222111112111222111222211221221211111111111111111111111111", "positions_angstrom": [[2.823, 9.353, 12.123], [6.205, 8.614, 10.207], [1.97, 7.999, 12.312], [6.634, 8.382, 7.336], [9.959, 10.64, 17.412], [3.826, 2.789, 8.651], [7.156, 9.372, 11.268], [9.465, 2.589, 8.104], [0.504, 2.255, 7.64], [1.493, 7.778, 16.547], [9.517, 8.058, 10.604], [0.215, 10.23, 7.598], [4.738, 9.245, 10.484], [9.564, 5.928, 5.916], [6.678, 1.417, 10.866], [0.152, 10.073, 5.962], [0.363, 2.118, 12.036], [4.675, 4.41, 10.744], [8.408, 1.641, 5.667], [4.251, 2.934, 7.111], [5.741, 6.997, 7.338], [5.005, 0.347, 12.663], [5.97, 5.375, 7.259], [7.142, 5.053, 6.195], [6.995, 4.883, 11.439], [5.689, 0.572, 5.929], [8.088, 7.968, 6.793], [10.138, 7.206, 8.227], [10.344, 1.378, 10.722], [2.097, 6.846, 11.16], [6.886, 5.646, 10.008], [8.391, 1.663, 7.302], [3.617, 3.329, 10.164], [6.766, 9.087, 8.778], [2.854, 0.858, 5.975], [1.548, 0.157, 5.303], [4.211, 0.313, 5.259], [1.099, 0.829, 9.838], [9.738, 6.728, 9.71], [5.702, 2.966, 12.784], [6.043, 7.013, 10.293], [8.621, 8.856, 13.183], [2.201, 4.095, 10.375], [4.683, 4.481, 6.812], [9.572, 8.997, 11.9], [4.396, 9.467, 12.044], [7.3, 0.879, 13.725], [9.402, 2.244, 9.708], [3.076, 2.492, 6.05], [10.496, 10.428, 15.903], [0.092, 5.562, 10.424], [6.43, 4.784, 8.695], [8.303, 6.109, 9.502], [9.149, 4.119, 7.707], [5.572, 4.474, 12.111], [2.651, 0.53, 7.585], [0.532, 8.7, 12.495], [9.586, 7.378, 6.694], [9.504, 0.503, 5.268], [8.792, 3.213, 5.268], [6.974, 1.133, 5.078], [3.965, 2.008, 11.058], [6.045, 9.573, 6.423], [5.398, 1.684, 11.778], [5.433, 1.809, 6.966], [8.686, 4.574, 6.214], [9.345, 0.107, 11.237], [10.513, 7.447, 15.751], [1.476, 5.295, 11.244], [1.196, 0.878, 8.219], [5.145, 8.165, 20.087], [10.424, 8.464, 5.796], [1.599, 5.412, 19.871], [1.804, 8.126, 20.167], [10.236, 2.873, 18.083], [8.598, 7.026, 18.554], [10.445, 1.528, 21.977], [3.407, 4.177, 19.666], [8.914, 5.363, 19.592], [2.562, 7.224, 13.603], [3.439, 9.647, 19.726], [10.573, 3.976, 19.647], [10.495, 9.56, 19.654], [6.908, 9.627, 19.654], [6.945, 5.307, 23.366], [1.787, 2.926, 20.158], [5.196, 9.259, 23.73], [3.849, 10.654, 17.631], [5.196, 7.891, 22.26], [3.416, 3.173, 17.747], [3.441, 4.056, 21.78], [6.945, 6.774, 21.971], [10.448, 4.056, 21.783], [10.444, 5.305, 23.369], [3.443, 1.527, 21.975], [5.272, 1.647, 18.217], [5.192, 4.009, 23.731], [1.698, 9.255, 23.732], [6.812, 6.948, 14.326], [10.444, 6.775, 21.976], [6.876, 0.45, 18.115], [1.697, 4.008, 23.743], [1.694, 1.198, 23.792], [8.695, 1.202, 23.791], [5.12, 0.261, 19.86], [8.691, 6.453, 23.79], [6.952, 4.054, 21.783], [5.196, 1.2, 23.784], [8.672, 2.876, 20.141], [5.195, 2.641, 22.259], [6.952, 9.304, 21.777], [8.684, 1.654, 18.273], [1.694, 7.89, 22.257], [1.694, 6.452, 23.79], [8.696, 7.892, 22.258], [4.503, 6.893, 14.428], [1.636, 10.459, 15.864], [8.807, 10.678, 19.753], [5.577, 1.937, 16.024], [5.293, 5.395, 19.831], [10.445, 10.552, 23.363], [1.775, 6.884, 18.529], [1.68, 10.532, 19.414], [4.913, 5.45, 13.157], [3.447, 6.776, 21.975], [6.947, 10.555, 23.362], [10.447, 9.304, 21.776], [10.419, 7.885, 18.46], [7.056, 4.267, 19.636], [8.586, 8.199, 20.18], [1.694, 2.643, 22.266], [8.697, 2.645, 22.264], [3.444, 10.552, 23.362], [8.7, 4.01, 23.741], [1.416, 3.229, 15.257], [5.341, 6.548, 16.296], [3.444, 5.304, 23.367], [6.948, 1.526, 21.972], [6.904, 8.158, 18.233], [5.197, 6.452, 23.793], [8.698, 9.258, 23.733], [5.224, 6.83, 18.451], [3.444, 9.304, 21.775], [10.039, 8.957, 15.399], [7.02, 5.693, 17.939], [10.232, 1.01, 14.687], [6.936, 2.96, 18.2], [0.154, 2.668, 13.894], [1.672, 5.886, 14.027], [6.993, 4.335, 15.275], [8.288, 1.899, 16.213], [1.374, 4.852, 12.799], [5.195, 8.423, 13.017], [7.662, 0.3, 11.024], [3.452, 5.675, 18.103], [6.831, 9.341, 15.453], [9.053, 6.8, 16.452], [0.994, 5.17, 17.387], [9.078, 3.373, 13.995], [3.44, 8.197, 18.161], [7.043, 2.326, 15.047], [7.2, 6.046, 15.831], [5.061, 2.872, 19.982], [6.906, 9.498, 13.762], [3.01, 5.451, 15.23], [0.343, 6.367, 14.652], [2.354, 4.278, 16.541], [4.033, 8.796, 15.292], [2.955, 9.37, 16.577]]}, "run_times": ["melt and quench of 2 cells with the learned potential PET-MAD, 64 runs (169 atoms): 3,645 to 6,798 s each on 4 vCPUs (AMD EPYC).", "r²SCAN relaxation, 128 runs (169 atoms): 113 to 1,267 s each on 16 vCPUs (AMD EPYC, Intel Xeon).", "HSE06 single point, 4 runs (169 atoms): 490 to 841 s each on 16 vCPUs (AMD EPYC, Intel Xeon)."]}